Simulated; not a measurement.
{"formula": "CuMgZn2S4", "space_group": "I-42m", "property": "electric field gradients and quadrupole couplings", "method": {"name": "r²SCAN", "program": "dft", "known_error": "In our tests on 74 crystals, none a known magnet or with a U, 83 quadrupole couplings lay typically 10% from the measured ones, but small ones can be far off, and in four salts with nearly degenerate d orbitals Fe's Mössbauer splittings were mostly 1.6 to 3 times too large."}, "notes": ["The gradients are for atoms at rest. Vzz is the tensor's principal value of largest size. A coupling is the size of eQVzz/h, for the isotope's tabulated quadrupole moment Q (Stone, IAEA, INDC(NDS)-0833, 2021).", "The gradients are those of the magnetic state, whose order, uneven filling of the orbitals or slight distortion can give a site a gradient or an asymmetry that the structure's symmetry forbids. Where it makes a site's atoms differ, the largest is given. An NQR line leaves out the hyperfine field of that order, which would split it."], "caution": "Some of these results are doubtful; see the notes after them.", "values": {"sites": {"Cu": {"Vzz_1e21_V_per_m2": 1.24, "asymmetry": 0.0, "Vzz_axis": "along c", "isotope": "63Cu", "quadrupole_coupling_size_MHz": 6.58, "highest_NQR_line_MHz": 3.29}, "Mg": {"Vzz_1e21_V_per_m2": -0.18, "asymmetry": 0.0, "isotope": "25Mg", "quadrupole_coupling_size_MHz": 0.868, "highest_NQR_line_MHz": 0.26}, "Zn": {"Vzz_1e21_V_per_m2": 0.21, "asymmetry": 0.0, "isotope": "67Zn", "quadrupole_coupling_size_MHz": 0.628, "highest_NQR_line_MHz": 0.188}, "S": {"Vzz_1e21_V_per_m2": -3.79, "asymmetry": 0.11, "isotope": "33S", "quadrupole_coupling_size_MHz": 6.36, "highest_NQR_line_MHz": 3.19}}}, "structure": {"cell": {"a": 5.368, "c": 11.012}, "sites": [["Cu", "2a", 0, 0, 0], ["Mg", "2b", 0, 0, 0.5], ["Zn", "4d", 0, 0.5, 0.25], ["S", "8i", 0.2375, 0.2375, 0.1276]], "relaxed_in": "r²SCAN", "starting_structure": "a calculated one from the Alexandria database"}, "ground_state": {"method": "r²SCAN", "program": "dft", "energy_above_hull_meV_per_atom": 91, "magnetic_order": "ferromagnetic", "kind_of_order_is_decided_in_this_method": false}, "notes_on_the_results": {"notes": ["By Löwdin's projections, Cu's d orbitals hold 9.59 electrons, and dxy + dx²−y² − (dxz + dyz)/2 − dz² is +0.08, with z along the axis of Vzz. These counts move charge from anions to cations, so they compare only between sites with like neighbours, and to about 0.03 electron. A positive imbalance makes Vzz more positive, but uneven p orbitals, which aren't counted, often outweigh it.", "At Mg, Zn and S, a coarser mesh of k-points may change the gradient by up to a quarter, or by 0.04 × 10²¹ V/m² where it is small.", "The remaining notes are on the crystal's structure and ground state.", "The magnetic order is undecided, since the lowest states are too close to rank with confidence. DFT often gives a metal weak moments that the real one lacks, so this one's may not be real."]}, "run_times": {"this_property": ["r²SCAN single point with electric field gradients, 2 runs (8 atoms, spin-polarised): 34 s (1,152 k-points) and 81 s (15×15×15 k-mesh) on 16 vCPUs (AMD EPYC).", "r²SCAN single point (8 atoms, 600 k-points, spin-polarised): 74 s on 4 vCPUs (AMD EPYC).", "Together these used 36 vCPU-minutes."]}}